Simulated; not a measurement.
{"step": "SiHCl3* → SiCl3* + H*", "covered_by": "Ni*, 18 in the cell, or 15.6 a nm²", "face": "NiSi₂(111)", "about": "Part of a network of reactions for the thermal atomic layer deposition of NiSi2 on itself. The slab was cut from the crystal at rev-vdW-DF2's lattice (a = 5.437 Å), and is 10.9 Å thick, with its lowest 50% of atoms held and Si outermost. In rev-vdW-DF2 it had the lowest surface energy of 18 endings of 9 low-index faces that aren't polar, each in its smallest cell, at chemical potentials midway between those of the film's equilibria with its two neighbouring solids. In rev-vdW-DF2's tests of this slab with Cl, CO and an adatom, a finer k-mesh than the energies' moved an energy of adsorption by up to 0.02 eV (2.5%), a wider cell (where the site was the same) by 0.009 eV (1.1%), and more held layers by 0.01 eV (1.2%), where the percentages are of those energies' mean size.", "method": "Plane-wave PAW DFT in our DFT code. rev-vdW-DF2 made the structures and vibrations, from starts that learned potentials proposed, and r²SCAN+rVV10, optB88-vdW and RPBE are single points on those structures. optB88-vdW is close kin to rev-vdW-DF2, so their agreement shows little. RPBE has no dispersion, so it binds large fragments too weakly, to the slab and to each other. A star marks what is adsorbed. Energies are electronic, with no zero-point energy unless they say so. PET-MAD ran with D3 dispersion. The slab is Ni36Si72, with its lowest 54 atoms held, in a cell of 1.15 nm² by 30 Å, with a dipole correction. Its k-mesh is 2×2 shifted for structures and 3×3 shifted for energies, which are extrapolated from a Gaussian smearing of 0.2 eV. Each energy had a search for lower electronic states. rev-vdW-DF2's also tested for a magnet, and the other methods have spin only where it found one. But r²SCAN+rVV10, which favours magnets, was tried with spin on this layer in any case. In a bond or a structure the slab's atoms are marked (s) and the layer's (l), and z is from the slab's highest atom under the layer alone. Atoms count as bonded within 1.22 times the sum of their covalent radii plus 0.1 Å, and hollows of different stacking aren't told apart. Wavenumbers are with the slab held still, so by the reduced mass the stretch of a bond to one of its atoms is too low, by up to about half where that atom is much the lighter. The layer is held still too, so the stretch of a heavy atom's bond to one of its light atoms can be several times too low. The layer serves as the surface. Its atoms stay near their places in the lowest arrangement found in which all touch the slab, and none of the slab's moves by over about 1.8 Å. Each energy is taken against that layer alone. Whatever the equation names is added to the whole layer. Whether such a layer would form, or last at a process's temperature, isn't tested here. Each reactant and product is at its lowest found, in a cell of its own with the whole layer.", "the_layer_alone_in_rev-vdW-DF2": {"copies_by_their_bonds": {"Ni to 3 Ni and 4 Si": 9, "Ni to 1 Ni and 3 Si": 9}, "contacts_of_bonding_length_between_copies": {"Ni–Ni": 27}, "it_rebuilds_the_face": "It moves atoms of the slab by up to about 1.4 Å."}, "search": "The learned potential PET-MAD began 18 scans and 40 guesses with the bonds half made, and refined the lowest. DFT tried 1 of its lowest paths, and a lower one may exist. Moves between sites are taken to be faster than the step.", "known_errors": ["Against 15 barriers of small molecules on Ru, Rh, Ir and NiAl, derived from measurements (three are those of functionals that match molecular beams, one of them RPBE), the mean absolute error was 0.41 eV (46% of the mean size) in rev-vdW-DF2, 0.50 (55%) in r²SCAN+rVV10, 0.35 (39%) in optB88-vdW and 0.16 (18%) in RPBE. On average rev-vdW-DF2 put the 7 from the gas 0.56 eV (77%) too low, the 5 splittings on the surface 0.29 eV (31%) too low and the 3 recombinations 0.28 eV (22%) too high. In rev-vdW-DF2, 29 differences between them of over 0.2 eV (0.87 on average) were 58% off, and 86% had the right sign. So rev-vdW-DF2 missed our pass mark (0.2 eV and 25%, with differences under 50% off and 85% right in sign). RPBE met it. Trends between faces are barely tested. No measured case had a halogen, a precursor or a large ligand, or was on Mo or a silicide.", "That check is of clean faces. Among spectators only two values were checked, water's binding among O on Ru and CO's barrier to burning among O on Rh (with 0.44 of a layer, against the measured 0.5), and the mean absolute error was 0.18 eV (20% of the mean size) in rev-vdW-DF2, 0.33 (37%) in r²SCAN+rVV10, 0.18 (21%) in optB88-vdW and 0.27 (30%) in RPBE. These are too few for a pass.", "A lower arrangement may exist. A fragment that is no step's reactant has seldom had such a start.", "Of 161 random states and tops on covered faces, a search twice as long from another seed found one lower by over 0.1 eV for 29 (18%), by 1.12 eV at most, and only a higher one for 25. It found one for 1 of the 2 that had none.", "In 14 random cases with no spin in the narrower cells, VASP's r²SCAN+rVV10 gave the saddles' heights over their two ends within 0.008 eV of this program's on average (1.0% of their mean size), and 0.04 eV at worst."], "outcome": "On the lowest proposed path DFT couldn't converge this step's saddle, so the barrier is only an estimate, which may be too high or too low. The top is no stationary point: DFT relaxed it with its reacting coordinates held where PET-MAD's path was highest, and with springs on any other bond within the adsorbate that was about to part. ", "top_above_the_free_molecule_eV": {"clean": {"rev-vdW-DF2": 0.12, "r²SCAN+rVV10": 0.2, "optB88-vdW": 0.05, "RPBE": 0.9}}, "top_above_the_products_eV": {"clean": {"rev-vdW-DF2": 1.31, "r²SCAN+rVV10": 1.58, "optB88-vdW": 1.33, "RPBE": 1.28}}, "in_rev-vdW-DF2": {"apart": {"SiCl3*": "Cl to 1 Ni (×2); Si to 1 Ni", "H*": "H to 1 Ni and 1 Si"}, "at_the_top": {"bonds_to_the_slab_Å": {"Cl1–Ni(l)": [2.31], "Si2–Ni(l)": [2.18], "H3–Ni(l)": [1.51], "Cl5–Ni(l)": [2.29]}, "own_bonds_Å": {"Cl1–Si2": 2.19, "Si2–Cl4": 2.07, "Si2–Cl5": 2.19}, "bader_charge_e": -0.3, "bader_charges_e": {"Cl1": -0.66, "Si2": 1.93, "H3": -0.19, "Cl4": -0.72, "Cl5": -0.66}, "work_function_eV": {"the_layer_alone": 4.96, "with_it": 5.12}, "wavenumbers_cm-1": "56 63 76 106 149 161 190 207 248 314 364 390 403 524 1766"}}, "notes": ["SiHCl3* has no energy on this layer, as no state was found in which both stay whole."], "run_times": ["a search for a fragment's layers with the learned potential PET-MAD (135 atoms): 3,081 s on 16 vCPUs (AMD EPYC).", "anneals by molecular dynamics, and relaxations with a learned potential, and not DFT (126 atoms): 50 s on one shared H100.", "relaxations with a learned potential, and not DFT (126 atoms): 1 s on one shared H100.", "rev-vdW-DF2 relaxation of a slab in our DFT code, 3 runs (126 atoms): 133 to 209 s each on 16 vCPUs (AMD EPYC, Intel Xeon).", "rev-vdW-DF2 single point on a slab in our DFT code, with a search for lower electronic states, 4 runs (126 to 131 atoms): 41 to 895 s each on 16 vCPUs (AMD EPYC, Intel Xeon).", "a search for a fragment's poses with the learned potential PET-MAD (131 atoms): 2,059 s on 16 vCPUs (Intel Xeon).", "a search for a step's saddles with the learned potential PET-MAD (131 atoms): 1,698 s on 16 vCPUs (Intel Xeon).", "rev-vdW-DF2 search for a saddle and its ends in our DFT code, with the learned potential PET-MAD choosing the steps (131 atoms): 657 s on 16 vCPUs (AMD EPYC).", "r²SCAN+rVV10 single point on a slab in our DFT code, with a search for lower electronic states, 2 runs (126 to 131 atoms): 452 to 840 s each on 16 vCPUs (Intel Xeon).", "optB88-vdW single point on a slab in our DFT code, with a search for lower electronic states, 2 runs (126 to 131 atoms): 110 to 227 s each on 16 vCPUs (Intel Xeon).", "RPBE single point on a slab in our DFT code, with a search for lower electronic states, 2 runs (126 to 131 atoms): 60 to 78 s each on 16 vCPUs (AMD EPYC).", "r²SCAN+rVV10 single point on a slab in our DFT code, with a search for lower electronic states, 2 runs (126 to 131 atoms): 449 to 729 s each on 32 vCPUs (AMD EPYC, Intel Xeon).", "rev-vdW-DF2 force constants of an adsorbate by finite differences in our DFT code (131 atoms): 769 s on 16 vCPUs (AMD EPYC)."]}